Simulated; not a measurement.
{"material": "amorphous SiO₂", "defect": "interstitial H", "method": "These results are calculated by density functional theory, in the hybrid HSE06 unless a key names another functional. The film is modelled by 6 periodic cells, with no surface, which were chosen from 12 for a low energy, a wide gap and few dangling bonds. First the learned potential PET-MAD-S 1.6 quenched them from the melt at about 80 K/ps, with springs to keep hot anions from pairing. r²SCAN then aged each by keeping whichever of over 100 local disturbances lowered it, and r²SCAN+rVV10 relaxed it to zero stress. Plain r²SCAN then relaxed its atoms once more. Each site is a random hollow of a cell. The film only relaxes about the defect, and isn't melted or annealed with it, so an impurity that was there during growth may be bonded otherwise. The search can move the defect by a bond or more, and to another place at each charge. Our plane-wave PAW DFT code relaxed each charge at fixed volume and spin, first in r²SCAN (500 eV) from distorted starts and from the neighbouring charges' structures, and then in HSE06 (450 eV) from the best of those, at the k-point (¼, ¼, ¼), with Γ too for the band edges. Spin–orbit coupling and zero-point motion are left out. Charged cells have Kumagai and Oba's correction, and vertical levels that of Gake et al., both in our own code, with the film's dielectric constants from perturbation theory in r²SCAN, at Γ in one to three of its cells.", "known_error": "In our tests, mostly on vacancies, H and main-group guests in oxides and nitrides, a site's thermodynamic level in HSE06 moved by 0.05 eV in VASP at the same structures (root mean square), by 0.2 in a cell four times as large, and by 0.2 with 60% more starts, which moved a mean of six sites by 0.1. Most hardly moved, and a few by 1 eV or more. Those starts moved HSE06's vertical levels by 0.4 eV, and formation energies in both HSE06 and r²SCAN by 0.2, apart from two sites in Si₃N₄. Where we compared them, HSE06's gaps of such cells lay from about 1.5 eV under measured ones (SiO₂ and AlN) to about 1 over (Nb₂O₅), so whether a level near an edge is in a real film's gap isn't settled.", "check_against_measurements": "In HSE06, eleven vertical levels in amorphous oxides were 0.9 eV from measured absorption, photoemission and detrapping energies (root mean square), which misses our bar of 0.6, though an absorption also has the attraction that these leave out. The error in a change was 1.2 eV, against 2.1 for predicting none. HSE06's thermodynamic levels in two silicate glasses failed against redox potentials in melts: under 80% of pairs were in order, and changes were worse than predicting none. A melt compensates each charge and these cells don't, and the errors follow the defect's charge, by about 1 eV for each unit.", "warnings": ["Some of these results are doubtful; see the notes after them."], "definitions": "A level is the Fermi level at which two relaxed charges are equal in energy, whatever barrier lies between them. A vertical level keeps the atoms of its first charge, and has no attraction between electron and hole. Each method's edges are its own highest filled and lowest empty levels of the same cell with nothing added. They can be tail states, and they and the film's own traps can lie on the miscoordinated atoms that a fast quench leaves. U is the level at which a charge gains an electron less that at which it loses one. It is given only at sites where every carrier is on or beside the defect, so its mean needn't be the difference of the mean levels. A carrier counts as spread if under about half of it lies in a sphere of 15 atoms' volume. So small a cell can't hold a shallow, hydrogen-like state. A state with no unpaired electron is spin-restricted. Each method has its own state of each charge, which is the lowest that it found, except that one with a spread carrier has to be 0.7 eV lower to count, and one with a carrier trapped elsewhere 0.5 eV. Charges that weren't tried can be lower, as the film itself can trap further carriers. A bond is any contact within 0.45 Å of the covalent radii's sum that no third atom bridges at over 80°. Formation energies have the Fermi level at the method's own valence edge, and exchange atoms with H₂ molecules. They leave out what the glass itself gained, where undoing the defect shows a gain. An atom's spin or share is that in its Voronoi cell.", "charges_tried": ["+1", "0", "−1"], "site": "1 of 12", "place_angstrom": [3.86, 6.05, 5.6], "the_host_cells_atoms_by_number_of_bonds_in_r2scan": {"O": {"2": 72}, "Si": {"4": 36}}, "structure_before_relaxing_made_from_the_r2scan_host": {"lattice_angstrom": [[11.376, -0.183, 0.083], [-0.183, 11.779, 0.377], [0.083, 0.377, 11.96]], "positions_angstrom": {"O1": [1.97, 9.82, 11.91], "O2": [2.3, 9.64, 4.19], "O3": [10.48, 2.21, 10.49], "O4": [1.3, 4.61, 3.98], "O5": [5.87, 3.27, 6.01], "O6": [4.55, 8.43, 3.78], "O7": [4.61, 11.02, 4.01], "O8": [11.03, 9.3, 10.87], "O9": [1.16, 7.24, 3.78], "O10": [1.61, 10.75, 9.49], "O11": [3.93, 6.27, 11.7], "O12": [4.97, 10.13, 6.44], "O13": [10.45, 5.49, 7.13], "O14": [9.49, 6.19, 12.12], "O15": [6.29, 6.56, 4.25], "O16": [8.74, 8.62, 4.32], "O17": [3.85, 6.69, 9.14], "O18": [0.23, 9.35, 2.57], "O19": [5.28, 1.68, 1.22], "O20": [6.49, 10.69, 10.13], "O21": [9.2, 9.83, 6.56], "O22": [8.81, 4.47, 2.39], "O23": [4.32, 10.02, 8.95], "O24": [0.41, 2.1, 4.07], "O25": [6.4, 5.69, 6.76], "O26": [2.71, 11.08, 7.15], "O27": [5.01, 6.68, 1.91], "O28": [6.47, 3.86, 8.61], "O29": [10.86, 10.85, 0.69], "O30": [0.01, 9.15, 5.22], "O31": [6.12, 5.9, 10.27], "O32": [1.33, 6.48, 8.06], "O33": [1.57, 1.25, 7.79], "O34": [4.58, 4.18, 1.63], "O35": [8.68, 10.7, 11.4], "O36": [2.53, 0.57, 12.23], "O37": [7.26, 2.81, 3.79], "O38": [0.4, 1.68, 1.44], "O39": [8.39, 0.94, 9.36], "O40": [8.34, 3.88, 6.79], "O41": [9.13, 7.06, 2.36], "O42": [0.98, 3.34, 6.29], "O43": [11.14, 4.56, 11.08], "O44": [3.51, 9.99, 1.9], "O45": [5.22, 8.38, 10.73], "O46": [10.27, 3.97, 5.01], "O47": [10.62, 11.44, 3.35], "O48": [2.98, 8.46, 7.41], "O49": [6.85, 8.41, 2.46], "O50": [8.49, 4.7, 10.19], "O51": [8.59, 6.02, 5.35], "O52": [1.84, 8.19, 9.87], "O53": [10.85, 8.11, 7.69], "O54": [10.34, 6.46, 9.56], "O55": [6.0, 0.86, 5.24], "O56": [10.48, 1.89, 7.87], "O57": [2.49, 5.82, 1.98], "O58": [6.36, 3.37, 11.1], "O59": [7.77, 2.43, 1.17], "O60": [2.82, 2.29, 1.79], "O61": [9.56, 1.97, 2.91], "O62": [0.11, 10.85, 7.28], "O63": [9.08, 9.69, 2.03], "O64": [10.58, 11.65, 9.97], "O65": [0.95, 3.55, 8.92], "O66": [7.04, 0.82, 11.59], "O67": [11.23, 5.51, 2.11], "O68": [4.67, 2.54, 3.69], "O69": [4.29, 10.86, 11.42], "O70": [7.08, 10.49, 5.05], "O71": [1.66, 2.88, 11.32], "O72": [7.17, 8.11, 6.27], "Si73": [8.43, 8.43, 2.76], "Si74": [10.99, 1.27, 2.9], "Si75": [2.52, 7.44, 8.6], "Si76": [9.83, 5.47, 10.72], "Si77": [10.29, 10.69, 11.25], "Si78": [1.83, 1.63, 0.7], "Si79": [5.08, 9.95, 10.34], "Si80": [6.75, 4.14, 7.05], "Si81": [5.96, 2.37, 4.67], "Si82": [9.43, 4.84, 6.08], "Si83": [3.73, 9.78, 3.46], "Si84": [5.6, 11.08, 5.29], "Si85": [8.33, 2.94, 2.59], "Si86": [7.11, 6.62, 5.65], "Si87": [11.09, 6.58, 8.14], "Si88": [2.96, 10.51, 0.49], "Si89": [1.41, 11.43, 8.04], "Si90": [4.35, 2.66, 2.11], "Si91": [10.75, 9.39, 6.72], "Si92": [0.4, 3.38, 10.44], "Si93": [3.75, 9.9, 7.46], "Si94": [4.8, 6.82, 10.46], "Si95": [0.4, 3.55, 4.8], "Si96": [1.25, 9.54, 10.5], "Si97": [0.92, 8.83, 3.95], "Si98": [9.98, 1.26, 9.28], "Si99": [6.57, 1.88, 0.26], "Si100": [9.66, 5.68, 1.75], "Si101": [1.19, 5.85, 2.94], "Si102": [0.66, 2.57, 7.66], "Si103": [8.03, 9.31, 5.59], "Si104": [5.67, 7.51, 3.1], "Si105": [7.53, 11.69, 10.82], "Si106": [10.56, 10.31, 2.19], "Si107": [3.94, 5.63, 1.33], "Si108": [6.88, 4.48, 10.05], "H109": [3.86, 6.05, 5.6]}}, "gap_in_hse06_ev": 7.56, "gap_in_r2scan_ev": 6.42, "levels": [{"charges": "+1/0", "above_valence_edge_in_hse06_ev": 5.33, "below_conduction_edge_in_hse06_ev": 2.23, "above_valence_edge_in_r2scan_ev": 4.35}, {"charges": "0/−1", "above_valence_edge_in_hse06_ev": 3.96, "below_conduction_edge_in_hse06_ev": 3.6, "above_valence_edge_in_r2scan_ev": 3.01}, {"charges": "+1/−1", "above_valence_edge_in_hse06_ev": 4.64, "below_conduction_edge_in_hse06_ev": 2.92, "above_valence_edge_in_r2scan_ev": 3.68}], "vertical_levels": [{"from_charge": "0", "to_charge": "+1", "above_valence_edge_in_hse06_ev": -1.17, "below_conduction_edge_in_hse06_ev": 8.73, "notes_on_hse06": ["Here it lies within the valence band."]}, {"from_charge": "−1", "to_charge": "0", "above_valence_edge_in_hse06_ev": 1.44, "below_conduction_edge_in_hse06_ev": 6.12}], "u_by_charge_in_hse06_ev": {"0": -1.37}, "states_in_hse06": [{"charge": "+1", "unpaired_electrons": 0, "carriers": "on or beside the defect", "lowest_of_the_charges_tried_at_fermi_levels": "below 4.64 eV", "formation_energy_in_hse06_ev": -3.03, "formation_energy_in_r2scan_ev": -2.08, "correction_included_in_hse06_ev": 0.44, "bonds_of_the_added_H": "O at 0.99 Å", "unpaired_electrons_tried_in_either_method": [0], "starts": {"HSE06": 1, "r²SCAN": 25}, "largest_force_ev_per_angstrom": 0.045, "relaxed_positions_of_atoms_that_moved_over_0.15_angstrom": {"O13": [10.32, 5.48, 7.37], "O43": [11.17, 4.66, 10.86], "O50": [8.49, 4.82, 10.09], "O54": [10.33, 6.73, 9.68], "H109": [10.41, 7.64, 10.09]}}, {"charge": "0", "unpaired_electrons": 1, "carriers": "on or beside the defect", "formation_energy_in_hse06_ev": 2.3, "formation_energy_in_r2scan_ev": 2.26, "bonds_of_the_added_H": "none", "atoms_with_most_spin": [{"atom": "H109", "spin": 0.95}], "other_minima": [{"uncorrected_energy_over_this_in_hse06_ev": 0.32, "unpaired_electrons": 1}], "unpaired_electrons_tried_in_either_method": [1], "starts": {"HSE06": 2, "r²SCAN": 33}, "largest_force_ev_per_angstrom": 0.025, "relaxed_positions_of_atoms_that_moved_over_0.15_angstrom": {"H109": [8.01, 8.24, 9.25]}}, {"charge": "−1", "unpaired_electrons": 0, "lowest_of_the_charges_tried_at_fermi_levels": "above 4.64 eV", "formation_energy_in_hse06_ev": 6.26, "formation_energy_in_r2scan_ev": 5.27, "correction_included_in_hse06_ev": 0.4, "bonds_of_the_added_H": "Si at 1.48 Å", "unpaired_electrons_tried_in_either_method": [0], "starts": {"HSE06": 1, "r²SCAN": 22}, "largest_force_ev_per_angstrom": 0.019, "relaxed_positions_of_atoms_that_moved_over_0.15_angstrom": {"O3": [10.21, 2.22, 10.49], "O4": [1.35, 4.92, 4.24], "O9": [1.09, 7.43, 3.55], "O13": [10.36, 5.45, 7.35], "O16": [8.75, 8.75, 4.2], "O18": [0.31, 9.74, 2.62], "O22": [8.8, 4.25, 2.27], "O24": [0.6, 2.39, 4.06], "O38": [0.7, 0.93, 2.05], "O39": [8.31, 0.9, 9.22], "O41": [9.06, 6.78, 2.6], "O42": [0.98, 3.51, 6.46], "O44": [3.56, 9.85, 1.87], "O46": [10.34, 4.11, 5.1], "O47": [9.82, 11.43, 3.07], "O50": [8.51, 4.87, 10.16], "O54": [10.46, 6.55, 9.7], "O58": [6.61, 3.38, 11.2], "O59": [7.91, 2.04, 1.31], "O61": [9.74, 2.0, 3.22], "O63": [9.29, 9.24, 1.7], "O65": [0.97, 3.31, 9.16], "O67": [11.23, 5.37, 2.21], "O71": [1.2, 2.62, 11.72], "Si73": [8.49, 8.27, 2.68], "Si74": [10.99, 0.94, 3.41], "Si78": [1.77, 1.37, 0.98], "Si85": [8.45, 2.73, 2.68], "Si92": [0.22, 3.23, 10.61], "Si95": [0.49, 3.71, 4.9], "Si97": [0.93, 8.99, 3.89], "Si99": [6.69, 1.8, 0.31], "Si100": [9.66, 5.53, 1.83], "Si106": [10.42, 10.37, 2.07], "H109": [11.16, 0.13, 4.63]}}], "notes_on_the_results": {"warnings": ["HSE06 often shares a hole between two O in silica, as at five of our six sites of Al there, where spin resonance finds it on one."]}}